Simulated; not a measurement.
{"formula": "W3MoS8", "space_group": "P-6m2", "property": "electronic permittivity and Born charges", "method": {"name": "HSE06 perturbation theory, with the ions held, on the structure from r²SCAN+rVV10", "program": "dft", "known_error": "In our tests of HSE06 on 19 crystals without moments, the electronic permittivity was typically 2% from the measured one, and at worst 35% too low."}, "notes": ["Those differ slightly, which adds to the error of any difference between the runs, and can by itself fail a check.", "The indices and the reflectance, at normal incidence, hold well below the gap and above the vibrations, and the polarisability is by Clausius and Mossotti's relation. A single permittivity is a mean over directions, and the single index and the reflectance follow from the mean electronic permittivity. The principal indices are listed lowest first, and the birefringence is their spread.", "Tensors have x along a and y in the plane of a and b, and a Born tensor is that of the atom at its site's listed position, with a row for each direction of the field. An element's sites are numbered in the structure's order.", "The structure's stability wasn't tested in HSE06.", "The values leave out spin–orbit coupling."], "caution": "Some of these results are doubtful; see the notes after them.", "structure": {"cell": {"a": 3.171, "c": 24.954}, "sites": [["W", "1a", 0, 0, 0], ["W", "2h", "1/3", "2/3", 0.2503], ["Mo", "1b", 0, 0, 0.5], ["S", "2g", 0, 0, 0.1877], ["S", "2g", 0, 0, 0.3129], ["S", "2h", "1/3", "2/3", 0.0626], ["S", "2h", "1/3", "2/3", 0.4376]], "relaxed_in": "r²SCAN+rVV10", "starting_structure": "an ordered model of a disordered alloy, made by putting other elements into a structure from the Materials Project or the Crystallography Open Database and relaxing it with the learned potential PET-OMat"}, "values": {"electronic_permittivity": 10.5, "refractive_index": 3.24, "principal_refractive_indices": [2.288, 3.629, 3.629], "birefringence": 1.341, "reflectance_below_the_gap": 0.28, "electronic_polarisability_Å3_per_formula_unit": 39.4, "electronic_permittivity_tensor": [[13.2, 0, 0], [0, 13.2, 0], [0, 0, 5.23]], "born_charges_e": [{"site": "W1", "mean": -0.45, "tensor": [[-0.52, 0, 0], [0, -0.52, 0], [0, 0, -0.31]]}, {"site": "W2", "mean": -0.45, "tensor": [[-0.52, 0, 0], [0, -0.52, 0], [0, 0, -0.31]]}, {"site": "Mo", "mean": -0.81, "tensor": [[-1.01, 0, 0], [0, -1.01, 0], [0, 0, -0.43]]}, {"site": "S1", "mean": 0.22, "tensor": [[0.26, 0, 0], [0, 0.26, 0], [0, 0, 0.15]]}, {"site": "S2", "mean": 0.22, "tensor": [[0.26, 0, 0], [0, 0.26, 0], [0, 0, 0.15]]}, {"site": "S3", "mean": 0.22, "tensor": [[0.26, 0, 0], [0, 0.26, 0], [0, 0, 0.15]]}, {"site": "S4", "mean": 0.41, "tensor": [[0.5, 0, 0], [0, 0.5, 0], [0, 0, 0.23]]}]}, "ground_state": {"method": "r²SCAN+rVV10", "program": "dft", "energy_above_hull_meV_per_atom": 0, "magnetic_order": "none"}, "notes_on_the_results": {"notes": ["The field's k-mesh was a little too coarse. So HSE06's response is corrected by two thirds of the change that r²SCAN shows from that mesh to a converged one, since HSE06's electronic permittivity changed by about that share in our tests. Uncorrected, the mean electronic permittivity is 10.39.", "Where the gap without exact exchange is narrow or closed, as it is here, HSE06's electronic permittivity can be far off.", "The remaining notes are on the crystal's structure and ground state.", "At its size, the gap in r²SCAN+rVV10 is typically 20 to 40% too narrow, by our tests, and can be under half the real one."]}, "run_times": {"this_property": ["HSE06 single point (12 atoms, 36 k-points): 15 s on 16 vCPUs (AMD EPYC).", "HSE06 DFPT permittivity and Born charges with their ground state (12 atoms, 36 k-points): 5.3 min on 16 vCPUs (AMD EPYC).", "r²SCAN DFPT permittivity and Born charges with their ground state (12 atoms, 36 k-points): 53 s on 4 vCPUs (AMD EPYC).", "r²SCAN DFPT permittivity and Born charges with their ground state (12 atoms, 162 k-points, 162-point k-mesh for the density and further k-points of its own for the field's response): 30 s on 16 vCPUs (AMD EPYC).", "Together these used 1.7 vCPU-hours."]}}